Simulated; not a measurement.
{"formula": "V4WCr5", "space_group": "P4/mmm", "property": "Bader charges", "method": {"name": "r²SCAN, with Bader's analysis of the density", "program": "our DFT code", "known_error": "In our tests on over 100 crystals, our DFT code's and VASP's mean charges of an element differed by 0.01 e in the median, and by about 0.3 e at most, in perchlorates, where our DFT code's match a calculation with all the electrons."}, "notes": ["Sites are numbered by element in the order of the structure's list, and are given only where an element's atoms differ by 0.05 e or more.", "A Bader charge is not an oxidation state: in a salt it's usually smaller, and in an alloy it also counts how the atoms share the space.", "Our own script averages the atoms' charges, and gives any maximum of the density on a bond between two like atoms of a non-metal or metalloid to those atoms.", "Electrons between the atoms, as in an electride, count as an atom's unless the density has a maximum there.", "The values leave out spin–orbit coupling.", "The remaining notes are on the crystal's structure and ground state.", "r²SCAN puts the magnetic metals Cr, Fe and Co too low in energy beside many of their compounds, so one that has been made can seem unstable, most of all where that element is among its competing phases.", "r²SCAN can give a metal moments that are too large, or that the real one lacks, and can choose the wrong order."], "caution": "The crystal's structure or ground state is in some doubt; see the notes after the results.", "structure": {"cell": {"a": 2.954, "c": 14.75}, "sites": [["V", "2g", 0, 0, 0.2015], ["V", "2g", 0, 0, 0.4012], ["W", "1a", 0, 0, 0], ["Cr", "1d", 0.5, 0.5, 0.5], ["Cr", "2h", 0.5, 0.5, 0.1034], ["Cr", "2h", 0.5, 0.5, 0.3008]], "relaxed_in": "r²SCAN", "starting_structure": "a calculated one from the Alexandria database"}, "values": {"mean_charges_e": {"V": 0.48, "W": -0.41, "Cr": -0.3}, "charges_of_unlike_sites_e": {"V1": 0.52, "V2": 0.45, "Cr1": -0.46, "Cr2": -0.1, "Cr3": -0.43}, "mean_basin_volumes_Å3": {"V": 11.4, "W": 16.8, "Cr": 13.2}}, "ground_state": {"method": "r²SCAN", "program": "our DFT code", "energy_above_hull_meV_per_atom": 63, "magnetic_order": "antiferromagnetic", "kind_of_order_is_decided_in_this_method": false}, "notes_on_the_results": {"notes": ["The remaining notes are on the crystal's structure and ground state.", "The magnetic order is undecided, since the lowest states are too close to rank with confidence."]}, "run_times": {"this_property": ["Our DFT code, r²SCAN single point with Bader charges (20 atoms, 338 k-points, spin-polarised): 69 s on 16 vCPUs (AMD EPYC)."]}}